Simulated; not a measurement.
{"formula": "Ca3Ga3TaSi2O14", "space_group": "P321", "property": "the elastic constants, and the bulk, shear and Young's moduli, in HSE06", "method": {"name": "small strains in HSE06, starting from the crystal as relaxed in HSE06", "program": "dft", "run_in": "HSE06", "as_run": ["The DFT code strained the relaxed crystal in HSE06. Its stresses are corrected for a coarse k-mesh by runs of r²SCAN."], "in_general": "The crystal is relaxed in HSE06, with D3 dispersion if its ground state is in HSE06+D3 or has layers, chains or molecules, and strained slightly along each independent direction, in its magnetic order. Each cell's atoms are relaxed on a coarse k-mesh, and r²SCAN's change of stress on a fine one corrects for that, except in magnetic, correlated or nearly gapless insulators. The moduli are Hill's means at 0 K. The DFT code relaxes the crystal and each strained cell's atoms, and gives the stresses. Our own scripts combine them and fit the constants."}, "notes": ["The DFT code strained the relaxed crystal in HSE06. Its stresses are corrected for a coarse k-mesh by runs of r²SCAN."], "structure": {"cell": {"a": 8.132, "c": 4.981}, "sites": [["Ca", "3e", 0.4222, 0, 0], ["Ga", "3f", 0.7436, 0, 0.5], ["Ta", "1a", 0, 0, 0], ["Si", "2d", "1/3", "2/3", 0.5509], ["O", "2d", "1/3", "2/3", 0.2311], ["O", "6g", 0.0861, 0.2244, 0.2353], ["O", "6g", 0.155, 0.6772, 0.6888]], "relaxed_in": "HSE06", "starting_structure": "a measured one from the Crystallography Open Database"}, "values": {"bulk_modulus_in_HSE06_in_GPa": 109, "shear_modulus_in_HSE06_in_GPa": 36, "Young's_modulus_in_HSE06_in_GPa": 97}, "notes_on_the_results": {"notes": ["Elastic constants in GPa (atoms relaxed under strains of about 1%, x along a and y in the plane of a and b): C₁₁ = 157, C₁₂ = 73.5, C₁₃ = 77.1, C₃₃ = 226, C₄₄ = 23.5, C₁₄ = −1.0.", "A polycrystal, by Hill's mean: bulk modulus 109 GPa, shear modulus 35.9 GPa, Young's modulus 97.0 GPa, Poisson's ratio 0.35.", "Held at the hybrid's lattice and not its own, and with its atoms relaxed, r²SCAN gives a bulk modulus of 109 GPa and a shear modulus of 39.5 GPa."]}, "run_times": {"this_calculation": ["r²SCAN relaxation in a fixed cell for the elastic constants, 5 runs (23 atoms, 72 k-points): from 22 s (5 steps) to 2.0 min (10 steps) on 16 vCPUs, summing to 6.5 min.", "HSE06 relaxation in a fixed cell for the elastic constants, 4 runs (23 atoms, 16 k-points): from 99 s (3 steps) to 10 min (9 steps) on 16 vCPUs (AMD EPYC), summing to 20 min.", "r²SCAN single point for the elastic constants, 8 runs (23 atoms): from 12 s (16 k-points) to 38 s (72 k-points) on 4 vCPUs (Intel Xeon), summing to 3.4 min.", "Together these used 7.3 vCPU-hours."]}}